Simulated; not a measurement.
{"formula": "NbV4Sn", "space_group": "F-43m", "property": "magnetic ordering temperature, exchange couplings and magnons", "method": {"name": "r²SCAN linear response, with a classical Monte Carlo", "program": "The DFT code and UppASD 6.0.2"}, "notes": ["The spins are turned slightly, with all the electrons free to relax, and the energy is mapped on E = −Σ J e·e over pairs of unit vectors, so a positive J favours parallel spins.", "The response is on a k-mesh of 1,024 points, with 72 empty bands and a smearing of 0.1 eV.", "The Curie–Weiss temperature is much rougher than an ordering temperature, and can have the wrong sign where couplings compete.", "A coupling's neighbours are the number of such pairs that an atom of its first site has, on average.", "The values leave out spin–orbit coupling."], "caution": "Some of these results are doubtful; see the notes after them.", "values": {"curie_temperature_K": 11, "mean_field_temperature_K": 17, "curie_weiss_temperature_K": 17, "model_keeps_the_order": true, "magnon_bandwidth_meV": 68, "mean_spins_with_what_they_induce_μB": {"V": 0.27}, "chief_couplings": [{"pair": "V–V", "distance_Å": 2.48, "neighbours": 3, "J_meV": -0.73}, {"pair": "V–V", "distance_Å": 2.58, "neighbours": 3, "J_meV": -0.99}, {"pair": "V–V", "distance_Å": 4.38, "neighbours": 12, "J_meV": 0.11}, {"pair": "V–V", "distance_Å": 5.06, "neighbours": 6, "J_meV": 0.37}, {"pair": "V–V", "distance_Å": 5.06, "neighbours": 6, "J_meV": 0.24}, {"pair": "V–V", "distance_Å": 5.68, "neighbours": 6, "J_meV": 0.21}, {"pair": "V–V", "distance_Å": 6.73, "neighbours": 12, "J_meV": 0.15}]}, "structure": {"cell": {"a": 7.156}, "sites": [["Nb", "4a", 0, 0, 0], ["V", "16e", 0.6274, 0.6274, 0.6274], ["Sn", "4c", 0.25, 0.25, 0.25]], "relaxed_in": "r²SCAN", "starting_structure": "a calculated one from the Alexandria database"}, "ground_state": {"method": "r²SCAN", "program": "dft", "energy_above_hull_meV_per_atom": 103, "magnetic_order": "ferromagnetic", "kind_of_order_is_decided_in_this_method": false}, "notes_on_the_results": {"notes": ["No d or f shell in it has a moment of over 0.25 μB, so the model takes the atoms with the largest moments for its spins. Such moments needn't act as rigid spins, so its temperatures may be far off.", "In this calculation it is a metal.", "All of one atom's couplings add up to: V +4.29 meV. The model fades them out between 7 and 14 Å, and each sum is of the faded ones, though the chief couplings are given whole. Couplings that aren't listed change these sums markedly.", "In the model this order is stable against every small turn, so no spiral, canting or other order lies lower.", "Moments this small change their size as they turn, which the model leaves out, so the temperatures may be wrong by a factor of two or more. Couplings that oppose this order cancel 58% of those that favour it. The Monte Carlo's figure is sensitive to errors in that share.", "The magnons are from linear spin-wave theory without anisotropy, and the stiffness D of ħω = Dq² is 72 meV Å². That is an exchange stiffness A of 0.34 pJ/m. But the long waves depend too much on distant couplings for that to be given as a value. The higher magnons would be broadened by the electrons' spin flips. The model holds these small moments at a fixed size, so its magnons may be far off.", "The remaining notes are on the crystal's structure and ground state.", "The magnetic order is undecided, since the lowest states are too close to rank with confidence. DFT often gives a metal weak moments that the real one lacks, so this one's may not be real."]}, "run_times": {"this_property": ["r²SCAN single point (6 atoms, 6×6×6 k-mesh, spin-polarised, light settings): 10 s on 4 vCPUs (Intel Xeon).", "r²SCAN single point with exchange couplings (6 atoms, 1,024 k-points, spin-polarised): 9.0 min on 16 vCPUs (Intel Xeon).", "UppASD, classical Heisenberg Monte Carlo temperature scan with the model's ground state and spin waves (4 spins and 976 couplings per cell, supercells of some thousands of spins): 27 s on 16 vCPUs (Intel Xeon).", "Together these used 2.5 vCPU-hours."]}}